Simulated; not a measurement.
{"conductor": "TaSi2 (C40)", "space_group": "P6_222 (180)", "shape": "a free-standing wire along [10-10]", "atoms_in_the_bare_cut's_repeat": "Ta10Si20", "nominal_diameter_nm_at_r²SCAN's_lattice": 0.82, "series": ["The wires of TaSi2 (C40) along [10-10]", "Conductors' bare wires of about 0.8 nm in diameter"], "about": "The ballistic conductance counts the channels that are open along the current, with the atoms at rest. It's the most that this perfect periodic structure could pass, with ideal contacts, and isn't a resistivity: a real line conducts far less once it's longer than a mean free path, and roughness can scatter its surface's states most.", "method": "Plane-wave PAW DFT in VASP, in r²SCAN, PBEsol, RPBE and PBEsol+SOC, at 450 eV, with the datasets Si and Ta_pv, about 11 Å of vacuum and no dipole correction. The structure is r²SCAN's, and in PBEsol and RPBE it's scaled evenly to that method's own bulk volume, without being relaxed again. PBEsol+SOC adds spin–orbit coupling to PBEsol's converged potential, without further self-consistency. The self-consistent run, which gives the work function, has a Gaussian smearing of 0.06 eV, and k-points that span 60 Å or more. In its fixed potential we took the bands and their slopes at 24 k-points in r²SCAN, on a mesh that is 3 times as fine near the Fermi level. Our own script then continued each level linearly across its cell of that mesh, found the chemical potential at 300 K, and averaged the number of open channels over the electrons' energies. The bulk's values are calculated likewise, along the same direction. The nominal diameter and cross-section are those of a cylinder that holds the conductor's atoms at the bulk's mean volume for an atom. The excess energy is at 0 K, over as much of the bulk crystal as its atoms make. 1 fΩ m² is 10⁻¹⁵ Ω m², and one quantum is 77.5 µS.", "structure_found_by": "Of the round cuts of about this diameter through the crystal, we took the one that breaks the fewest bonds for its girth and keeps near the formula, by a count of bonds and not by DFT. It keeps r²SCAN's bulk lattice along its axis, in the shortest repeat. PBEsol relaxed all its atoms, both as cut and from a shaken start with no symmetry. The shaken one ended no lower, to within 9 meV, so r²SCAN then relaxed the other. Longer repeats and other packings weren't searched, so it needn't be the lowest form, and a real wire might reconstruct or break up. r²SCAN's relaxation has 0.1 eV of smearing, and k-points that span 80 Å or more. With those it also tried a start with parallel moments and one with mixed signs. No moment of 0.1 μB stayed that lowers the cell by 3 meV, so the final runs start with no spin. r²SCAN was also searched again with its final run's settings, from parallel and mixed moments, and the lowest settled state is taken if it's over 3 meV lower, in that method alone and with no further relaxation.", "tests": "Our sums gave free electrons' exact conductance within 1% in one, two and three dimensions, but they can miscount at a node or a small gap, usually upwards, unless the mesh there is very fine. Several metals' bulk conductances are within about 1% of those that a second code, our DFT code, gave by another method, and CoSi's and CuAl2's within 3%. A finer mesh moved most tested bulks' by at most about 1%. In six wires, of Cu, Ru, Mo, NiAl, CoSi and NbAs, a cutoff of 600 eV, 5 Å more vacuum or denser k-points in the self-consistent run moved r²SCAN's conductance by at most 1.3%, its excess energy by 0.2% and its work function by 0.09 eV (2%). Two other settings matter more. ", "lab_check": "The conductance hasn't been checked against measurements. The work functions missed our check, on 24 clean faces of ten elements, in films of 1.5 nm or more, against Derry, Kern and Worth's recommended values (as arXiv:1902.07811 quotes them). On average r²SCAN's were 0.28 eV (5.9%) off, PBEsol's 0.20 eV (4.2%) and RPBE's 0.41 eV (8.7%), mostly too low, where our mark was 5%. Their changes between faces were 38 to 43% off, against a mark of 35%, though about 89% had the right sign.", "results": {"r²SCAN": {"ballistic_conductance_along": {"[10-10]": {"in_quanta_of_2e2_over_h": 2.63, "per_area_of_the_cross_section_per_fOhm_m2": 0.39, "the_bulk's_per_fOhm_m2": 0.355, "over_the_bulk's": 1.1, "quanta_with_the_chemical_potential_shifted_by_eV": {"-0.2": 3.03, "-0.1": 3.34, "+0.1": 2.98, "+0.2": 3.46}, "conductivity_over_the_bulk's_if_all_states_had_one_lifetime": 0.925}}, "density_of_states_at_the_chemical_potential_per_eV_and_atom_of_the_conductor": 0.473, "the_bulk's_density_of_states": 0.301, "work_function_eV": 4.24, "excess_energy_eV_per_atom": 0.954, "excess_energy_per_nominal_surface_J_m2": 2.16}, "PBEsol": {"lengths_scaled_by": 0.9975, "ballistic_conductance_along": {"[10-10]": {"in_quanta_of_2e2_over_h": 2.86, "per_area_of_the_cross_section_per_fOhm_m2": 0.426, "the_bulk's_per_fOhm_m2": 0.359, "over_the_bulk's": 1.19, "quanta_with_the_chemical_potential_shifted_by_eV": {"-0.2": 3.06, "-0.1": 3.12, "+0.1": 2.9, "+0.2": 3.21}, "conductivity_over_the_bulk's_if_all_states_had_one_lifetime": 0.922}}, "density_of_states_at_the_chemical_potential_per_eV_and_atom_of_the_conductor": 0.716, "the_bulk's_density_of_states": 0.326, "work_function_eV": 4.28, "excess_energy_eV_per_atom": 1.029, "excess_energy_per_nominal_surface_J_m2": 2.34}, "RPBE": {"lengths_scaled_by": 1.0097, "ballistic_conductance_along": {"[10-10]": {"in_quanta_of_2e2_over_h": 2.77, "per_area_of_the_cross_section_per_fOhm_m2": 0.402, "the_bulk's_per_fOhm_m2": 0.353, "over_the_bulk's": 1.14, "quanta_with_the_chemical_potential_shifted_by_eV": {"-0.2": 3.06, "-0.1": 3.25, "+0.1": 2.94, "+0.2": 3.3}, "conductivity_over_the_bulk's_if_all_states_had_one_lifetime": 0.909}}, "density_of_states_at_the_chemical_potential_per_eV_and_atom_of_the_conductor": 0.585, "the_bulk's_density_of_states": 0.338, "work_function_eV": 4.12, "excess_energy_eV_per_atom": 0.847, "excess_energy_per_nominal_surface_J_m2": 1.88}, "PBEsol+SOC": {"lengths_scaled_by": 0.9975, "ballistic_conductance_along": {"[10-10]": {"in_quanta_of_2e2_over_h": 2.32, "per_area_of_the_cross_section_per_fOhm_m2": 0.345, "the_bulk's_per_fOhm_m2": 0.359, "over_the_bulk's": 0.962, "quanta_with_the_chemical_potential_shifted_by_eV": {"-0.2": 2.98, "-0.1": 3.11, "+0.1": 2.62, "+0.2": 3.05}, "conductivity_over_the_bulk's_if_all_states_had_one_lifetime": 0.743}}, "density_of_states_at_the_chemical_potential_per_eV_and_atom_of_the_conductor": 0.592, "the_bulk's_density_of_states": 0.339}}, "agreement_on_the_conductance_per_area": {"[10-10]": {"range_across_methods_as_percent_of_their_mean": 21, "it_is": "above the bulk's in some methods, and below it in others"}}, "inside_the_wire": {"about": "In r²SCAN. The shares of the conductance along [10-10] weigh each state by its projections on the atoms' spheres, which favour d orbitals.", "a_bond_joins_atoms_of_the_ideal_cut_within_A": 3.13, "percent_of_the_bulk's_bonds_lost": 28, "mean_change_in_a_bond's_length_percent": -1.5, "widest_distance_across_between_nuclei_A": 7.0, "percent_of_atoms_that_lost_a_bond": 80, "percent_of_the_conductance_on_those": 90}, "structure_in_r²SCAN": {"repeat_A": [[8.2839, 0.0, 0.0]], "currents'_directions": {"[10-10]": [1.0, 0.0, 0.0]}, "atoms_A": [["Si", 0.609, 4.386, 6.712], ["Si", 7.675, 4.386, 8.876], ["Ta", 6.213, 4.5, 6.818], ["Ta", 2.071, 4.5, 8.77], ["Si", 3.533, 4.614, 6.712], ["Si", 4.751, 4.614, 8.876], ["Si", 7.686, 2.19, 6.644], ["Si", 0.597, 2.19, 8.945], ["Ta", 2.074, 2.246, 6.748], ["Ta", 6.21, 2.246, 8.841], ["Si", 3.48, 2.09, 8.854], ["Si", 4.804, 2.09, 6.734], ["Si", 1.48, 3.456, 4.532], ["Si", 6.778, 3.392, 4.499], ["Ta", 4.132, 3.4, 4.672], ["Si", 1.506, 3.392, 11.09], ["Si", 6.804, 3.456, 11.056], ["Ta", 4.151, 3.4, 10.917], ["Si", 4.739, 6.81, 6.644], ["Si", 3.544, 6.81, 8.945], ["Ta", 6.216, 6.754, 8.841], ["Ta", 2.068, 6.754, 6.748], ["Si", 7.622, 6.91, 6.734], ["Si", 0.662, 6.91, 8.854], ["Ta", 0.009, 5.6, 4.672], ["Si", 2.662, 5.544, 4.532], ["Ta", -0.009, 5.6, 10.917], ["Si", 5.648, 5.608, 4.499], ["Si", 2.636, 5.608, 11.09], ["Si", 5.622, 5.544, 11.056]]}, "run_times": ["r²SCAN relaxation of a bulk crystal, in VASP, 2 runs (9 atoms): 101 to 241 s each on 16 vCPUs (AMD EPYC).", "r²SCAN bands of a bulk crystal, in VASP (9 atoms): 383 s on 32 vCPUs (Intel Xeon).", "PBEsol relaxation of a bulk crystal, in VASP, 2 runs (9 atoms): 39 to 92 s each on 16 vCPUs (AMD EPYC).", "PBEsol bands of a bulk crystal, in VASP (9 atoms): 187 s on 32 vCPUs (AMD EPYC).", "RPBE relaxation of a bulk crystal, in VASP, 2 runs (9 atoms): 45 to 143 s each on 16 vCPUs (AMD EPYC, Intel Xeon).", "RPBE bands of a bulk crystal, in VASP (9 atoms): 181 s on 32 vCPUs (AMD EPYC).", "PBEsol bands with spin–orbit coupling of a bulk crystal, in VASP (9 atoms): 596 s on 32 vCPUs (AMD EPYC).", "PBEsol relaxation of a wire, in VASP, 2 runs (30 atoms): 250 to 275 s each on 32 vCPUs (AMD EPYC).", "r²SCAN relaxation of a wire, in VASP (30 atoms): 697 s on 32 vCPUs (AMD EPYC).", "r²SCAN single point of a wire, in VASP, 4 runs (30 atoms): 596 to 834 s each on 32 vCPUs (AMD EPYC, Intel Xeon).", "r²SCAN bands of a wire, in VASP (30 atoms): 1,371 s on 32 vCPUs (Intel Xeon).", "r²SCAN single point of a bulk crystal, in VASP (9 atoms): 406 s on 16 vCPUs (AMD EPYC).", "PBEsol bands of a wire, in VASP (30 atoms): 561 s on 32 vCPUs (AMD EPYC).", "PBEsol single point of a bulk crystal, in VASP (9 atoms): 120 s on 16 vCPUs (Intel Xeon).", "RPBE bands of a wire, in VASP (30 atoms): 831 s on 32 vCPUs (Intel Xeon).", "RPBE single point of a bulk crystal, in VASP (9 atoms): 163 s on 16 vCPUs (AMD EPYC).", "PBEsol bands with spin–orbit coupling of a wire, in VASP (30 atoms): 2,895 s on 32 vCPUs (AMD EPYC)."]}